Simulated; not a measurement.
{"formula": "Ba3CrTa2O9", "space_group": "C2/m", "property": "Bader charges", "method": {"name": "r²SCAN+U (U = 1 eV on Cr), with Bader's analysis of the density", "program": "our DFT code", "known_error": "In our tests on over 100 crystals, our DFT code's and VASP's mean charges of an element differed by 0.01 e in the median, and by about 0.3 e at most, in perchlorates, where our DFT code's match a calculation with all the electrons."}, "notes": ["Sites are numbered by element in the order of the structure's list, and are given only where an element's atoms differ by 0.05 e or more.", "A Bader charge is not an oxidation state: in a salt it's usually smaller, and in an alloy it also counts how the atoms share the space.", "Our own script averages the atoms' charges, and gives any maximum of the density on a bond between two like atoms of a non-metal or metalloid to those atoms.", "The values leave out spin–orbit coupling.", "The remaining notes are on the crystal's structure and ground state.", "In our tests on oxides, the gap in r²SCAN with a U missed measured ones by 0.5 eV on average, and was about as often too wide as too narrow.", "r²SCAN+U can choose the wrong magnetic order, or give one to a crystal that really has none.", "With a U, an order of the d orbitals can distort a crystal far more than it really does."], "caution": "The crystal's structure or ground state is in some doubt; see the notes after the results.", "values": {"mean_charges_e": {"Ba": 1.59, "Cr": 1.53, "Ta": 2.94, "O": -1.35}, "charges_of_unlike_sites_e": {"O1": -1.41, "O2": -1.38, "O3": -1.33, "O4": -1.34}, "mean_basin_volumes_Å3": {"Ba": 21.7, "Cr": 9.8, "Ta": 9.0, "O": 13.0}}, "structure": {"cell": {"a": 10.263, "b": 5.708, "c": 7.174, "beta": 93.49}, "sites": [["Ba", "2a", 0, 0, 0], ["Ba", "4i", 0.3308, 0, 0.6629], ["Cr", "2c", 0, 0, 0.5], ["Ta", "4i", 0.3385, 0, 0.1735], ["O", "2b", 0, 0.5, 0], ["O", "4e", 0.25, 0.25, 0], ["O", "4i", 0.1892, 0, 0.3179], ["O", "8j", 0.0769, 0.2537, 0.6778]], "relaxed_in": "r²SCAN+U (U = 1 eV on Cr)", "starting_structure": "a calculated one from the Open Quantum Materials Database"}, "ground_state": {"method": "r²SCAN+U", "program": "our DFT code", "energy_above_hull_meV_per_atom": 14, "magnetic_order": "antiferromagnetic"}, "notes_on_the_results": {"notes": ["The remaining notes are on the crystal's structure and ground state.", "The crystal's relaxation began in space group P-3m1 with 15 atoms in the primitive cell, and didn't keep that symmetry.", "The lowest calculated mixture of competing phases rests on the fitted energy of Cr, with which that metal's compounds are usually off by 0.1 eV for each of its atoms, and seldom by over 0.3. Alloys and other metal-rich compounds of Cr are left out in r²SCAN+U, and one of them might lower the mixture."]}, "run_times": {"this_property": ["Our DFT code, r²SCAN+U single point with Bader charges (30 atoms, 120 k-points, spin-polarised): 2.0 min on 16 vCPUs (AMD EPYC)."]}}